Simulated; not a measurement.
{"formula": "SrPtGeO5", "space_group": "C2/c", "property": "Seebeck coefficient against doping and temperature", "of": {"carriers": "holes"}, "method": {"name": "Boltzmann equation at a constant relaxation time, on r²SCAN's bands with spin–orbit coupling", "program": "The DFT code and BoltzTraP2 26.3.1", "known_error": "In our tests on 18 doped crystals with gaps under 1 eV in r²SCAN, it missed 76 measured coefficients by 24 μV/K in the median, and nine in ten by under 100."}, "notes": ["BoltzTraP2 interpolated the bands from 320 k-points that symmetry leaves distinct, and misses further points near the edges by about 1 meV.", "Each mass is that of one parabolic band with as many holes and the same conductivity or Seebeck coefficient. Those are of the holes alone, and count the undoped crystal's own among them.", "While one sign of carrier conducts, the coefficient depends on how the relaxation time changes with energy, and not on its length. The second set of values has scattering in proportion to the density of states, which in doped crystals missed measurements by more, nearly always falling short, and sometimes had the wrong sign.", "Doping only moves the Fermi level in the static crystal's bands, which is crude at 10²¹ per cm³. Phonon drag and polarons are left out, and whether the crystal can be so doped or so heated isn't calculated."], "caution": "Some of these results are doubtful; see the notes after them.", "structure": {"cell": {"a": 6.787, "b": 9.234, "c": 7.28, "beta": 115.48}, "sites": [["Sr", "4e", 0, 0.3403, 0.25], ["Pt", "4a", 0, 0, 0], ["Ge", "4e", 0, 0.6944, 0.25], ["O", "4e", 0, 0.085, 0.25], ["O", "8f", 0.1033, 0.2029, 0.6077], ["O", "8f", 0.1911, 0.4263, 0.9293]], "relaxed_in": "r²SCAN", "starting_structure": "a calculated one from the Alexandria database"}, "values": {"net_doping_per_cm3": [1e+18, 1e+19, 1e+20, 1e+21], "seebeck_coefficient_microvolt_per_K": {"300 K": [725, 526, 329, 131], "600 K": [190, 552, 373, 171], "900 K": [-60, 118, 374, 191]}, "seebeck_coefficient_with_scattering_by_density_of_states_microvolt_per_K": {"300 K": [707, 510, 319, 156], "600 K": [-367, 471, 401, 206], "900 K": [-276, -196, 344, 226]}, "seebeck_coefficient_by_axis_microvolt_per_K": {"best conducting": {"300 K": [731, 533, 335, 136], "600 K": [638, 574, 378, 175], "900 K": [340, 474, 394, 194]}, "second": {"300 K": [668, 470, 272, 67], "600 K": [-529, 341, 304, 96], "900 K": [-316, -416, 108, 112]}, "third": {"300 K": [679, 480, 282, 75], "600 K": [-487, 266, 310, 104], "900 K": [-431, -419, 45, 120]}}, "conductivity_over_relaxation_time_1e18_per_ohm_m_s": {"300 K": [0.015, 0.14, 1.4, 14], "600 K": [0.033, 0.14, 1.4, 13], "900 K": [0.37, 0.37, 1.3, 13]}, "conductivity_over_relaxation_time_by_axis_1e18_per_ohm_m_s": {"best conducting": {"300 K": [0.039, 0.39, 3.9, 38], "600 K": [0.06, 0.38, 3.8, 38], "900 K": [0.49, 0.67, 3.8, 37]}, "second": {"300 K": [0.0029, 0.029, 0.27, 1.8], "600 K": [0.02, 0.019, 0.16, 1.2], "900 K": [0.33, 0.23, 0.14, 0.87]}, "third": {"300 K": [0.002, 0.02, 0.19, 1.4], "600 K": [0.018, 0.015, 0.12, 0.92], "900 K": [0.3, 0.21, 0.12, 0.7]}}, "undoped_seebeck_coefficient_microvolt_per_K": {"600 K": -148, "900 K": -79}, "undoped_seebeck_coefficient_with_scattering_by_density_of_states_microvolt_per_K": {"600 K": -470, "900 K": -281}, "undoped_seebeck_coefficient_by_axis_microvolt_per_K": {"best conducting": {"600 K": 167, "900 K": 286}, "second": {"600 K": -190, "900 K": -268}, "third": {"600 K": -553, "900 K": -430}}, "undoped_conductivity_over_relaxation_time_1e18_per_ohm_m_s": {"600 K": 0.034, "900 K": 0.38}, "undoped_conductivity_over_relaxation_time_by_axis_1e18_per_ohm_m_s": {"best conducting": {"600 K": 0.042, "900 K": 0.48}, "second": {"600 K": 0.031, "900 K": 0.34}, "third": {"600 K": 0.029, "900 K": 0.31}}, "undoped_carriers_of_each_sign_per_cm3": {"600 K": 8.2e+17, "900 K": 1e+19}, "fermi_level_below_the_valence_band_top_eV": {"300 K": [-0.15, -0.09, -0.03, 0.05], "600 K": [-0.34, -0.24, -0.12, 0.02], "900 K": [-0.38, -0.35, -0.21, -0.01]}, "conductivity_mass_in_electron_masses": {"300 K": [1.9, 1.9, 2.0, 2.0], "600 K": [2.1, 2.1, 2.1, 2.1], "900 K": [2.2, 2.2, 2.2, 2.2]}, "seebeck_mass_in_electron_masses": {"300 K": [6.0, 6.0, 5.9, 5.1], "600 K": [4.3, 4.3, 4.2, 3.7], "900 K": [3.3, 3.3, 3.3, 3.0]}, "highest_power_factor_over_relaxation_time_1e10_W_per_m_K2_s": {"300 K": 26, "600 K": 39, "900 K": 47}, "doping_at_that_power_factor_per_cm3": {"300 K": 6e+20, "600 K": 9e+20, "900 K": 1e+21}, "seebeck_coefficient_at_that_power_factor_microvolt_per_K": {"300 K": 178, "600 K": 185, "900 K": 191}, "gap_of_these_bands_eV": 0.61}, "ground_state": {"method": "r²SCAN", "program": "dft", "energy_above_hull_meV_per_atom": 34, "magnetic_order": "none"}, "notes_on_the_results": {"notes": ["The undoped crystal's own electrons and holes change the coefficient by 10 μV/K or more up to 10¹⁹ per cm³ at 600 K and up to 10²⁰ at 900 K, and the second set's often at heavier doping and lower temperature too. Those values, of which some even have their sign reversed, hang on the gap, and on giving electrons and holes the same relaxation time. r²SCAN usually makes a gap too narrow. HSE06 gives these bands a gap of 1.90 eV.", "The bands have a gap of 0.61 eV, against a gap of 0.51 eV without spin–orbit coupling.", "Within 0.3 eV of their top, the valence bands have maxima at a point near k = (0, 0.5, 0) (2 valleys). Here k is in the reciprocal axes of the conventional cell. Valleys with a barrier of under 15 meV between them count as one.", "The undoped values hang on the gap, and the coefficient above all on the assumption that electrons and holes have the same relaxation time. At 300 K the gap is too wide for the sums to give them.", "The values without an axis are for grains of all orientations side by side. In so low a symmetry the axes are the conductivity's principal ones, which are found anew at each doping and temperature. It can conduct under 5% as well along the second and along the third as it does at best, so the coefficient there is of little use, and a few carriers of the other sign can set it.", "The highest power factor is sought among the dopings of 10¹⁷ to 10²¹ per cm³ that give the coefficient the carriers' own sign, and leave the Fermi level within 0.5 eV of the gap. At 900 K it is still rising at one of those limits.", "The remaining notes are on the crystal's structure and ground state.", "In our tests on compounds of Rh, Ir, Pd, Pt or Au with oxygen or a halogen, so narrow a gap in r²SCAN was typically 45 to 65% narrower than HSE06's, which may itself be too wide."]}, "run_times": {"this_property": ["r²SCAN+SOC single point with band energies, 4 runs (16 atoms, 100 k-points): from 13 s (bands at 25 k-points) to 72 s (bands at 54 k-points) on 16 vCPUs, summing to 3.0 min.", "BoltzTraP2, band interpolation and Boltzmann transport (16 atoms, 6 bands, 320 irreducible k-points): 6 s on 4 vCPUs (AMD EPYC).", "BoltzTraP2, band interpolation and search for valleys (16 atoms, 6 bands, 320 irreducible k-points): 4 s on 4 vCPUs (AMD EPYC).", "Together these used 48 vCPU-minutes."]}}